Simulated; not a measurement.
{"formula": "MgB3O3(OH)5·5H2O", "space_group": "P-1", "property": "electric field gradients and quadrupole couplings", "method": {"name": "r²SCAN+rVV10", "program": "dft", "known_error": "In our tests on 74 crystals, 83 quadrupole couplings of various elements lay typically 10% from the measured ones, and within 25% four times in five, though small ones can be far off."}, "notes": ["The gradients are for atoms at rest. Vzz is the tensor's principal value of largest size. A coupling is the size of eQVzz/h, for the isotope's tabulated quadrupole moment Q (Stone, IAEA, INDC(NDS)-0833, 2021). A site's number counts its element's sites in the structure's order.", "Our tests had no ²H. Where water or a CH₃, NH₃ or NH₄ group turns, a measured coupling is an average, and can be far smaller.", "The remaining notes are on the crystal's structure and ground state.", "The gap in r²SCAN+rVV10 is typically 20 to 30% too narrow, by our tests."], "caution": "Some of these results are doubtful; see the notes after them.", "structure": {"cell": {"a": 6.376, "b": 8.246, "c": 10.442, "alpha": 105.74, "beta": 99.14, "gamma": 109.23}, "sites": [["Mg", "2i", 0.1959, 0.3463, 0.2689], ["H", "2i", 0.0292, 0.2969, 0.4659], ["H", "2i", 0.0419, 0.7227, 0.19], ["H", "2i", 0.0818, 0.0179, 0.8743], ["H", "2i", 0.1364, 0.5468, 0.7599], ["H", "2i", 0.1461, 0.9044, 0.4017], ["H", "2i", 0.1737, 0.2508, 0.7664], ["H", "2i", 0.1826, 0.7269, -0.0005], ["H", "2i", 0.1948, 0.0272, 0.1647], ["H", "2i", 0.2294, 0.2285, 0.4788], ["H", "2i", 0.2441, 0.5227, 0.0819], ["H", "2i", 0.2898, 0.3373, 0.0294], ["H", "2i", 0.3176, 0.6882, 0.4536], ["H", "2i", 0.3769, 0.5336, 0.616], ["H", "2i", 0.4053, 0.1216, 0.028], ["H", "2i", 0.4239, 0.7056, 0.3281], ["B", "2i", 0.3063, 0.9833, 0.6027], ["B", "2i", 0.3521, 0.7678, 0.7265], ["B", "2i", 0.4958, 0.8836, 0.1456], ["O", "2i", 0.0491, 0.2897, 0.7427], ["O", "2i", 0.0744, 0.0721, 0.1825], ["O", "2i", 0.1431, 0.6681, 0.7641], ["O", "2i", 0.1937, 0.3327, 0.4697], ["O", "2i", 0.213, 0.3999, 0.0875], ["O", "2i", 0.2434, 0.0151, 0.4826], ["O", "2i", 0.2574, 0.7417, 0.0927], ["O", "2i", 0.2658, 0.809, 0.6001], ["O", "2i", 0.3331, 0.6186, 0.3661], ["O", "2i", 0.3612, 0.1552, 0.9468], ["O", "2i", 0.4063, 0.1318, 0.7217], ["O", "2i", 0.4754, 0.6493, 0.6907], ["O", "2i", 0.4902, 0.0637, 0.1655]], "relaxed_in": "r²SCAN+rVV10", "starting_structure": "a calculated one from the Materials Project"}, "values": {"sites": {"Mg": {"Vzz_1e21_V_per_m2": -0.88, "asymmetry": 0.59, "isotope": "25Mg", "quadrupole_coupling_size_MHz": 4.24, "highest_NQR_line_MHz": 1.2}, "H1": {"Vzz_1e21_V_per_m2": 3.33, "asymmetry": 0.13, "isotope": "2H", "quadrupole_coupling_size_MHz": 0.23, "highest_NQR_line_MHz": 0.18}, "H2": {"Vzz_1e21_V_per_m2": 3.27, "asymmetry": 0.11, "isotope": "2H", "quadrupole_coupling_size_MHz": 0.226, "highest_NQR_line_MHz": 0.175}, "H3": {"Vzz_1e21_V_per_m2": 2.95, "asymmetry": 0.13, "isotope": "2H", "quadrupole_coupling_size_MHz": 0.204, "highest_NQR_line_MHz": 0.16}, "H4": {"Vzz_1e21_V_per_m2": 3.67, "asymmetry": 0.11, "isotope": "2H", "quadrupole_coupling_size_MHz": 0.253, "highest_NQR_line_MHz": 0.197}, "H5": {"Vzz_1e21_V_per_m2": 3.15, "asymmetry": 0.07, "isotope": "2H", "quadrupole_coupling_size_MHz": 0.218, "highest_NQR_line_MHz": 0.167}, "H6": {"Vzz_1e21_V_per_m2": 3.95, "asymmetry": 0.09, "isotope": "2H", "quadrupole_coupling_size_MHz": 0.273, "highest_NQR_line_MHz": 0.211}, "H7": {"Vzz_1e21_V_per_m2": 4.04, "asymmetry": 0.07, "isotope": "2H", "quadrupole_coupling_size_MHz": 0.279, "highest_NQR_line_MHz": 0.214}, "H8": {"Vzz_1e21_V_per_m2": 3.51, "asymmetry": 0.1, "isotope": "2H", "quadrupole_coupling_size_MHz": 0.242, "highest_NQR_line_MHz": 0.188}, "H9": {"Vzz_1e21_V_per_m2": 3.35, "asymmetry": 0.1, "isotope": "2H", "quadrupole_coupling_size_MHz": 0.231, "highest_NQR_line_MHz": 0.179}, "H10": {"Vzz_1e21_V_per_m2": 3.18, "asymmetry": 0.12, "isotope": "2H", "quadrupole_coupling_size_MHz": 0.22, "highest_NQR_line_MHz": 0.171}, "H11": {"Vzz_1e21_V_per_m2": 3.31, "asymmetry": 0.13, "isotope": "2H", "quadrupole_coupling_size_MHz": 0.229, "highest_NQR_line_MHz": 0.179}, "H12": {"Vzz_1e21_V_per_m2": 3.44, "asymmetry": 0.15, "isotope": "2H", "quadrupole_coupling_size_MHz": 0.238, "highest_NQR_line_MHz": 0.187}, "H13": {"Vzz_1e21_V_per_m2": 3.43, "asymmetry": 0.12, "isotope": "2H", "quadrupole_coupling_size_MHz": 0.237, "highest_NQR_line_MHz": 0.185}, "H14": {"Vzz_1e21_V_per_m2": 3.05, "asymmetry": 0.1, "isotope": "2H", "quadrupole_coupling_size_MHz": 0.211, "highest_NQR_line_MHz": 0.164}, "H15": {"Vzz_1e21_V_per_m2": 3.31, "asymmetry": 0.15, "isotope": "2H", "quadrupole_coupling_size_MHz": 0.229, "highest_NQR_line_MHz": 0.18}, "B1": {"Vzz_1e21_V_per_m2": 2.52, "asymmetry": 0.08, "Vzz_axis": "at 89° to its shortest bond (to O)", "isotope": "11B", "quadrupole_coupling_size_MHz": 2.47, "highest_NQR_line_MHz": 1.24}, "B2": {"Vzz_1e21_V_per_m2": 0.56, "asymmetry": 0.88, "Vzz_axis": "towards a neighbouring O", "isotope": "11B", "quadrupole_coupling_size_MHz": 0.548, "highest_NQR_line_MHz": 0.308}, "B3": {"Vzz_1e21_V_per_m2": 0.37, "asymmetry": 0.52, "Vzz_axis": "towards a neighbouring O", "isotope": "11B", "quadrupole_coupling_size_MHz": 0.364, "highest_NQR_line_MHz": 0.19}, "O1": {"Vzz_1e21_V_per_m2": -12.4, "asymmetry": 0.98, "isotope": "17O", "quadrupole_coupling_size_MHz": 7.68, "highest_NQR_line_MHz": 2.04}, "O2": {"Vzz_1e21_V_per_m2": -13.0, "asymmetry": 0.84, "isotope": "17O", "quadrupole_coupling_size_MHz": 8.02, "highest_NQR_line_MHz": 2.18}, "O3": {"Vzz_1e21_V_per_m2": 11.7, "asymmetry": 0.86, "isotope": "17O", "quadrupole_coupling_size_MHz": 7.25, "highest_NQR_line_MHz": 1.96}, "O4": {"Vzz_1e21_V_per_m2": -11.9, "asymmetry": 0.9, "isotope": "17O", "quadrupole_coupling_size_MHz": 7.37, "highest_NQR_line_MHz": 1.98}, "O5": {"Vzz_1e21_V_per_m2": -13.4, "asymmetry": 0.78, "isotope": "17O", "quadrupole_coupling_size_MHz": 8.27, "highest_NQR_line_MHz": 2.27}, "O6": {"Vzz_1e21_V_per_m2": 10.4, "asymmetry": 0.45, "isotope": "17O", "quadrupole_coupling_size_MHz": 6.42, "highest_NQR_line_MHz": 1.86}, "O7": {"Vzz_1e21_V_per_m2": 12.0, "asymmetry": 0.79, "isotope": "17O", "quadrupole_coupling_size_MHz": 7.4, "highest_NQR_line_MHz": 2.03}, "O8": {"Vzz_1e21_V_per_m2": 7.48, "asymmetry": 0.19, "isotope": "17O", "quadrupole_coupling_size_MHz": 4.63, "highest_NQR_line_MHz": 1.38}, "O9": {"Vzz_1e21_V_per_m2": -13.9, "asymmetry": 0.75, "isotope": "17O", "quadrupole_coupling_size_MHz": 8.6, "highest_NQR_line_MHz": 2.37}, "O10": {"Vzz_1e21_V_per_m2": -9.72, "asymmetry": 0.99, "isotope": "17O", "quadrupole_coupling_size_MHz": 6.01, "highest_NQR_line_MHz": 1.59}, "O11": {"Vzz_1e21_V_per_m2": 7.58, "asymmetry": 0.09, "isotope": "17O", "quadrupole_coupling_size_MHz": 4.69, "highest_NQR_line_MHz": 1.41}, "O12": {"Vzz_1e21_V_per_m2": -11.5, "asymmetry": 0.96, "isotope": "17O", "quadrupole_coupling_size_MHz": 7.14, "highest_NQR_line_MHz": 1.9}, "O13": {"Vzz_1e21_V_per_m2": 9.25, "asymmetry": 0.77, "isotope": "17O", "quadrupole_coupling_size_MHz": 5.72, "highest_NQR_line_MHz": 1.57}}}, "ground_state": {"method": "r²SCAN+rVV10", "program": "dft", "energy_above_hull_meV_per_atom": 0, "magnetic_order": "none"}, "notes_on_the_results": {"notes": ["By Löwdin's projections, B1's p orbital along the axis of Vzz holds 0.53 electrons, and the two across it 0.61 each on average; B2's p orbital along the axis of Vzz holds 0.57 electrons, and the two across it 0.58 each on average; B3's p orbital along the axis of Vzz holds 0.56 electrons, and the two across it 0.59 each on average. These counts move charge from anions to cations, so they compare only between sites with like neighbours, and to about 0.03 electron. In our tests an imbalance of under 0.2 electron followed the gradient poorly.", "Where the asymmetry is near 1, Vzz's sign and axis say little.", "The remaining notes are on the crystal's structure and ground state.", "Learned potentials relaxed some other structures of this formula and put them higher, and DFT didn't calculate them, so one may still be lower."]}, "run_times": {"this_property": ["r²SCAN+rVV10 single point with electric field gradients (64 atoms, 96 k-points): 25 s on 16 vCPUs (AMD EPYC).", "r²SCAN+rVV10 single point (64 atoms, 96 k-points): 48 s on 16 vCPUs (AMD EPYC).", "Together these used 19 vCPU-minutes."]}}